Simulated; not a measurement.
{"subject": "Diffusion of one Pt adatom on Rh(111) under 1.5% of biaxial tension", "series": ["Adatoms on Rh(111) under 1.5% of biaxial tension, in which the adatom changes", "Pt adatoms on Rh(111), under strain, in which the biaxial strain changes"], "substrate": "The cell has Rh₆₄ and one adatom, in 10.85 × 10.85 Å at 60°, and is 22.1 Å high. It was cut from the fcc crystal (a = 3.780 Å in PBEsol), with close-packed rows along x, and its lowest 32 atoms are held. The clean slab was relaxed in each semilocal method, also from one random shake, which found nothing lower by over 0.02 eV. No other reconstruction was tried, whatever the real face does.", "method": {"PBEsol": "Plane-wave PAW in the DFT code, with a cutoff of 420 eV (the middle of a smooth one), 3 × 3 k-points centred on Γ, Gaussian smearing of 0.15 eV extrapolated to zero, and a dipole correction. Sites and saddles were run without spin, unless a test of each found a lower magnetic state. Each site and saddle is converged to 0.03 eV/Å on DFT's own forces, and each saddle's DFT curvature along its path is negative or nearly zero, unless a doubt says otherwise. Forces had an SCF tolerance of 1e-6 eV an atom, which is looser than the default. Each energy had the default, and the program's search for lower electronic states. In a magnetic slab that search keeps the order of the slab's moments.", "r²SCAN+rVV10": "Converged in the same way at its own lattice constant (+0.2%), with a cutoff of 570 eV. Its points began at PBEsol's, and it had no search of its own for other sites or paths.", "RPBE": "Converged in the same way at its own lattice constant (+1.9%), with a cutoff of 420 eV. Its points began at PBEsol's, and it had no search of its own for other sites or paths.", "search": "The learned potential PET-MAD-S v1.6.0, corrected to this case's 10 PBEsol points, proposed the structures. From 6 unlike places it found 2 sites and traced 2 paths between sites, and 4 exchanges with one surface atom, of which DFT followed the lowest if it came within about 0.6 eV of the hops. Every energy here is DFT's, but which sites a saddle joins, and the stability of each point in other directions, rest on that corrected potential. An exchange that DFT didn't follow can still end far below the adatom's lowest site.", "left_out": "The energies have no zero-point or thermal part, and no spin–orbit coupling. The cell is neutral, and the surface has no defects but those named."}, "known_errors": ["No measurement on a strained, capped, alloyed or partly covered metal was compared. Against 87 measured barriers on flat faces, mostly of metals, r²SCAN+rVV10's median error is 26% (0.08 eV), more often too high than too low, which misses our mark of 20%. Between cases that share an adatom or a substrate and differ by over 0.1 eV, it has the right order in 169 of 186 pairs, with a mean error of 47% of the mean difference. The measurements have errors too, and those of different laboratories sometimes differ severalfold. On the 67 that all three have, the median errors are 25% in r²SCAN+rVV10, 26% in PBEsol and 19% in RPBE.", "Against 26 measured adsorption energies of metal atoms, nearly all on metals, r²SCAN+rVV10's median error is 26% (0.53 eV; always guessing the measured median gives 15%), and it binds too strongly in 21. That misses our mark of 10%.", "A harder search from other starts, begun on another potential, was made for 24 random cases of this sort. It changed none of 31 barriers by over 0.03 eV, and 2 more had a value in only one of the searches. Rearranged structures are only met by chance, and it met one over 0.1 eV below the usual search's lowest in 1 of those cases. In one its lowest site was 1.6 eV (20%) higher.", "In 15 random cases on flat metals, two more layers with a finer k-mesh and more vacuum changed barriers by a mean of 0.01 eV (2% of their mean size) and at most 0.03 eV, and adsorption energies by a mean of 0.04 eV (1% or less of their mean size) and at most 0.14 eV. In 1 case the larger cell gave no barrier. In one more the two cells' lowest sites were unlike structures, 2.8 eV apart.", "In 11 random cases on flat metals, a wider cell changed barriers by a mean of 0.01 eV (3% of their mean size) and at most 0.07 eV, and adsorption energies by a mean of 0.04 eV (1% of their mean size) and at most 0.11 eV. In one more the two cells' lowest sites were unlike structures, 1.1 eV apart."], "meanings": "An adsorption energy is from the clean slab and the free atom, and is negative where the atom binds. A barrier for hopping is the highest saddle on the lowest route that was found from the adatom's lowest site to a copy of it, less that site's energy. A structure counts as rearranged, and not as a site, if an atom of the slab has left its place, or if the adatom lies over 2 Å below where it would touch the slab from above (by covalent radii).", "doubts": ["Some of these results are doubtful; see the notes after them."], "energies_eV": {"barrier for hopping, in the easiest direction": {"PBEsol": 0.178, "r²SCAN+rVV10": 0.192, "RPBE": 0.165}, "adsorption energy": {"PBEsol": -5.244, "r²SCAN+rVV10": -4.956, "RPBE": -4.06}}, "agreement_between_methods": ["The barrier for hopping spans 0.027 eV among these 3 methods, or 15% of their mean size.", "The adsorption energy spans 1.184 eV among these 3 methods, or 25% of their mean size.", "They agree on the sign of each energy that more than one of them gives."], "rates_per_second": {"about": "At 25, 100, 250 and 400 °C, for crossing one copy of that saddle from the site that its barrier counts from, by transition-state theory with no tunnelling or recrossing. Every method takes PBEsol's prefactors, which treat the adatom alone, on a held slab, as a quantum harmonic oscillator. The prefactors haven't been checked against measurements, and an error of 0.1 eV in a barrier changes a rate 49-fold at 25 °C and 5.6-fold at 400 °C.", "hopping, in the easiest direction": {"prefactor": "1.4e12, 1.4e12, 1.4e12, 1.4e12 (from vibrations of 2.0, 2.0 and 4.4 THz at the site, and 2.7 and 4.3 THz across the saddle)", "note": "The barrier is under 3 kT from 400 °C in RPBE. The motion is then no longer by separate hops, and the rate is only a scale.", "PBEsol": "1.4e9, 5.7e9, 2.8e10, 6.7e10", "r²SCAN+rVV10": "8.2e8, 3.7e9, 2.0e10, 5.3e10", "RPBE": "2.4e9, 8.5e9, 3.7e10, 8.4e10", "fastest_over_slowest": "2.9, 2.3, 1.8, 1.6"}}, "routes_in_PBEsol": {"barrier for hopping, in the easiest direction": "Routes of this height span the whole plane. On the corrected potential one of them has 2 moves, of 1.6 and 1.6 Å, and advances by (2.7, 0.0) Å."}, "sites_and_saddles_in_PBEsol": {"lowest site": {"place": "an fcc hollow (above no atom of the second layer)", "nearest_neighbours_A": "3 Rh at 2.53", "height_over_the_clean_slab's_outermost_atom_A": 1.99, "most_displaced_atom_of_the_slab": "Rh, by 0.05 Å", "adatom's_Bader_charge_e": -0.22, "adatom's_Hirshfeld_moment_muB": 0.0, "change_in_the_work_function_eV": -0.21, "atoms_around_the_adatom_A": "Pt 0.00 0.00 0.00; Rh 0.00 1.60 -1.95; Rh 1.39 -0.80 -1.95; Rh -1.39 -0.80 -1.95; Rh 2.72 1.57 -1.97; Rh -2.72 1.57 -1.97; Rh 0.00 -3.14 -1.97"}, "saddle of the hop": {"energy_over_the_lowest_site_eV": 0.178, "place": "a bridge", "nearest_neighbours_A": "2 Rh at 2.46", "height_over_the_clean_slab's_outermost_atom_A": 1.96, "most_displaced_atom_of_the_slab": "Rh, by 0.12 Å", "adatom's_Bader_charge_e": -0.23, "adatom's_Hirshfeld_moment_muB": 0.0, "change_in_the_work_function_eV": -0.19, "adatom's_rough_share_of_the_motion_along_the_path": 0.96, "atoms_around_the_adatom_A": "Pt 0.00 0.00 0.00; Rh -0.76 1.26 -1.97; Rh 0.71 -1.29 -1.97; Rh 1.97 1.14 -1.90; Rh -2.00 -1.15 -1.90; Rh 0.67 3.54 -1.96; Rh 3.40 -1.19 -1.96; Rh -3.43 1.17 -1.95; Rh -0.70 -3.56 -1.95; Rh 0.67 0.39 -4.09"}, "other site 1": {"energy_over_the_lowest_site_eV": 0.038, "place": "an hcp hollow (above an atom of the second layer)", "nearest_neighbours_A": "3 Rh at 2.52", "height_over_the_clean_slab's_outermost_atom_A": 1.96, "most_displaced_atom_of_the_slab": "Rh, by 0.06 Å", "adatom's_Bader_charge_e": -0.22, "adatom's_Hirshfeld_moment_muB": 0.0, "change_in_the_work_function_eV": -0.21, "atoms_around_the_adatom_A": "Pt 0.00 0.00 0.00; Rh 0.00 -1.62 -1.93; Rh -1.41 0.81 -1.93; Rh 1.41 0.81 -1.93; Rh 0.00 3.15 -1.95; Rh 2.72 -1.57 -1.95; Rh -2.73 -1.57 -1.95; Rh 0.00 0.00 -4.09"}}, "clean_surface": {"work_function_eV": {"PBEsol": 5.25, "r²SCAN+rVV10": 5.15, "RPBE": 4.92}, "top_layer's_d_band_centre_from_the_Fermi_level_eV": {"PBEsol": {"Rh": -1.77}}, "largest_Hirshfeld_moment_of_an_atom_muB": {"PBEsol": 0.0, "r²SCAN+rVV10": 0.61, "RPBE": 0.0}}, "free_atom": {"moment_muB": {"PBEsol": 2.0, "r²SCAN+rVV10": 2.0, "RPBE": 2.0}, "has_fractional_occupations_in": ["PBEsol"]}, "notes_on_the_results": {"doubts": ["The clean slab is magnetic in r²SCAN+rVV10 (up to 0.61 μB on an atom), but not in PBEsol and RPBE. That magnetism may be an error of the functional, which its values then carry."]}, "run_times": ["r²SCAN+rVV10 relaxation of a bulk metal in the DFT code (1 atoms): 9 s on 8 vCPUs (AMD EPYC).", "r²SCAN+rVV10 relaxation of a clean slab (64 atoms): 1,048 s on 16 vCPUs (AMD EPYC).", "PBEsol relaxation of a bulk metal in the DFT code (1 atoms): 8 s on 8 vCPUs (AMD EPYC).", "PBEsol relaxation of a clean slab, 2 runs (64 atoms): 45 to 231 s each on 16 vCPUs (AMD EPYC).", "search for sites and paths on the learned potential PET-MAD-S v1.6.0 (65 atoms): 170 s on 8 vCPUs (AMD EPYC).", "PBEsol single points that steer the search in the DFT code, 2 runs (65 atoms): 14 to 15 s each on one H100.", "search for sites and paths on the learned potential PET-MAD-S v1.6.0, corrected to the DFT points so far, 2 runs (65 atoms): 116 to 147 s each on 8 vCPUs (Intel Xeon).", "PBEsol points that settle a minimum, and its search for lower states, in the DFT code, 2 runs (65 atoms): 32 to 33 s each on one H100.", "PBEsol points that settle a saddle, and its search for lower states, in the DFT code (65 atoms): 33 s on one H100.", "PBEsol single point of a clean slab, with the search for lower states, in the DFT code (64 atoms): 349 s on 16 vCPUs (AMD EPYC).", "PBEsol states of a free atom in the DFT code (1 atoms): 16 s on 8 vCPUs (AMD EPYC).", "PBEsol single points for the adatom's vibrations in the DFT code, 2 runs (65 atoms): 17 to 46 s each on one H100.", "r²SCAN+rVV10 single point of a clean slab, with the search for lower states, in the DFT code (64 atoms): 1,488 s on 16 vCPUs (Intel Xeon).", "r²SCAN+rVV10 states of a free atom in the DFT code (1 atoms): 323 s on 8 vCPUs (AMD EPYC).", "r²SCAN+rVV10 points that settle a minimum, and its search for lower states, in the DFT code, 2 runs (65 atoms): 51 to 53 s each on one H100.", "r²SCAN+rVV10 points that settle a saddle, and its search for lower states, in the DFT code (65 atoms): 57 s on one H100.", "RPBE relaxation of a bulk metal in the DFT code (1 atoms): 8 s on 8 vCPUs (AMD EPYC).", "RPBE relaxation of a clean slab, 2 runs (64 atoms): 99 to 370 s each on 16 vCPUs (AMD EPYC, Intel Xeon).", "RPBE single point of a clean slab, with the search for lower states, in the DFT code (64 atoms): 243 s on 16 vCPUs (AMD EPYC).", "RPBE states of a free atom in the DFT code (1 atoms): 24 s on 8 vCPUs (AMD EPYC).", "RPBE points that settle a minimum, and its search for lower states, in the DFT code, 2 runs (65 atoms): 32 to 44 s each on one H100.", "RPBE points that settle a saddle, and its search for lower states, in the DFT code (65 atoms): 48 s on one H100."]}